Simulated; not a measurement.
{"formula": "C4H12F2Ga2N2O8P2", "space_group": "P-1", "property": "band gap", "method": {"name": "HSE06, without phonons or spin–orbit coupling, but for the values that name the coupling", "program": "dft"}, "notes": ["Coordinates of k are in the reciprocal axes of the conventional cell."], "values": {"band_gap_eV": 6.84, "gap_type": "direct", "valence_top_at": "Γ", "conduction_bottom_at": "Γ", "least_direct_gap_eV": 6.84, "band_gap_with_spin_orbit_eV": 6.84}, "structure": {"cell": {"a": 5.037, "b": 6.295, "c": 8.88, "alpha": 77.1, "beta": 79.74, "gamma": 89.31}, "sites": [["N", "2i", 0.1438, 0.4997, 0.3458], ["H", "2i", -0.0072, 0.4652, 0.2889], ["H", "2i", 0.07, 0.8358, 0.2949], ["H", "2i", 0.1974, 0.1664, 0.438], ["H", "2i", 0.2627, 0.7487, 0.4449], ["H", "2i", 0.3235, 0.5154, 0.2656], ["H", "2i", 0.3396, 0.3477, 0.5295], ["Ga", "2i", 0.3335, 0.8061, 0.8571], ["C", "2i", 0.0897, 0.7087, 0.3972], ["C", "2i", 0.1642, 0.3148, 0.4809], ["P", "2i", 0.2383, 0.2746, 0.9371], ["O", "2i", 0.0712, 0.7531, 0.0378], ["O", "2i", 0.3183, 0.2558, 0.0994], ["O", "2i", 0.3165, 0.5002, 0.8265], ["O", "2i", 0.381, 0.111, 0.8499], ["F", "2i", 0.2653, 0.8763, 0.6593]], "relaxed_in": "r²SCAN+rVV10", "starting_structure": "a measured one from the Crystallography Open Database"}, "ground_state": {"method": "r²SCAN+rVV10", "program": "dft", "energy_above_hull_meV_per_atom": 65, "band_gap_eV": 5.54, "magnetic_order": "none"}, "notes_on_the_results": {"notes": ["The valence bands are as high at the zone-boundary point k = (0, 0, 0.5), to within 0.01 eV.", "Spin–orbit coupling doesn't change the gap in r²SCAN on this structure, and so is taken not to change HSE06's."], "on_the_method": {"known_error": "In our tests on 19 crystals other than halides to which it gave over 6 eV, HSE06 missed the measured gap, mostly an edge of absorption, by 0.65 eV on average, and was usually too narrow."}}, "run_times": {"this_property": ["HSE06 single point with band energies (32 atoms, 24 k-points, bands at 5 k-points): 27 s on 16 vCPUs (AMD EPYC).", "r²SCAN single point, 2 runs (32 atoms): 8 s (40 k-points) and 14 s (160 k-points) on 16 vCPUs (AMD EPYC).", "r²SCAN single point with band energies, 2 runs (32 atoms, 40 k-points): 9 s (bands at 21 k-points) and 18 s (bands at 100 k-points) on 16 vCPUs (AMD EPYC).", "r²SCAN+SOC single point with band energies (32 atoms, 40 k-points, with a search for the band edges over many further k-points): 22 s on 16 vCPUs (AMD EPYC).", "Together these used 26 vCPU-minutes.", "Of these, the runs added for a study of the band edges with spin–orbit coupling (methods run: r²SCAN, r²SCAN+SOC) used 19 vCPU-minutes.", "A calculation may also rest on runs that weren't added for it."]}}